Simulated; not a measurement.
{"formula": "CuCoF7", "space_group": "Imma", "property": "electric field gradients and quadrupole couplings", "method": {"name": "r²SCAN+U (U = 2.3 eV on Co)", "program": "dft", "known_error": "In our tests on 74 crystals, none a known magnet or with a U, 83 quadrupole couplings lay typically 10% from the measured ones, but small ones can be far off, and in four salts with nearly degenerate d orbitals Fe's Mössbauer splittings were mostly 1.6 to 3 times too large."}, "notes": ["The gradients are for atoms at rest. Vzz is the tensor's principal value of largest size. A coupling is the size of eQVzz/h, for the isotope's tabulated quadrupole moment Q (Stone, IAEA, INDC(NDS)-0833, 2021). A site's number counts its element's sites in the structure's order.", "The remaining notes are on the crystal's structure and ground state.", "r²SCAN+U can choose the wrong magnetic order, or give one to a crystal that really has none."], "caution": "The crystal's structure or ground state is in some doubt; see the notes after the results.", "structure": {"cell": {"a": 7.092, "b": 10.502, "c": 6.212}, "sites": [["Cu", "4c", 0.25, 0.25, 0.25], ["Co", "4a", 0, 0, 0], ["F", "4e", 0, 0.25, 0.3501], ["F", "8h", 0, 0.0356, 0.7363], ["F", "16j", 0.1943, 0.1245, 0.0434]], "relaxed_in": "r²SCAN+U (U = 2.3 eV on Co)", "starting_structure": "a guess, made by putting other elements into another crystal's structure, and relaxing or resizing it with learned potentials"}, "values": {"sites": {"Cu": {"Vzz_1e21_V_per_m2": -2.37, "asymmetry": 0.37, "Vzz_axis": "towards a neighbouring F", "isotope": "63Cu", "quadrupole_coupling_size_MHz": 12.6, "highest_NQR_line_MHz": 6.43}, "Co": {"Vzz_1e21_V_per_m2": 17.9, "asymmetry": 0.16, "isotope": "59Co", "quadrupole_coupling_size_MHz": 182, "highest_NQR_line_MHz": 38.8}, "F1": {"Vzz_1e21_V_per_m2": 20.4, "asymmetry": 0.29}, "F2": {"Vzz_1e21_V_per_m2": 17.5, "asymmetry": 0.02}, "F3": {"Vzz_1e21_V_per_m2": 18.3, "asymmetry": 0.37}}}, "ground_state": {"method": "r²SCAN+U", "program": "dft", "energy_above_hull_meV_per_atom": 21, "magnetic_order": "antiferromagnetic"}, "notes_on_the_results": {"notes": ["By Löwdin's projections, Cu's d orbitals hold 8.76 electrons, and dxy + dx²−y² − (dxz + dyz)/2 − dz² is −0.03, with z along the axis of Vzz. These counts move charge from anions to cations, so they compare only between sites with like neighbours, and to about 0.03 electron. A positive imbalance makes Vzz more positive, but uneven p orbitals, which aren't counted, often outweigh it.", "The gradients are those of the magnetic state, whose order, uneven filling of the orbitals or slight distortion can give a site a gradient or an asymmetry that the structure's symmetry forbids. Where it makes a site's atoms differ, the largest is given. Vzz runs from +17.6 to +18.3 at F3. An NQR line leaves out the hyperfine field of that order, which would split it.", "The remaining notes are on the crystal's structure and ground state.", "In its magnetic order, a distortion strains the crystal by up to 0.7% and shifts atoms by up to 0.02 Å, which is averaged out in the structure that is given.", "The electrons with a U may settle in several states, and this is the lowest that a search found in this cell.", "The crystal has moments on Cu, which has no U, and in our tests on such compounds the gap in r²SCAN+U was typically a third of HSE06's."]}, "run_times": {"this_property": ["r²SCAN+U single point with electric field gradients (18 atoms, 192 k-points, spin-polarised): 1.9 min on 16 vCPUs (AMD EPYC).", "r²SCAN+U single point (18 atoms, 192 k-points, spin-polarised): 2.5 min on 16 vCPUs (AMD EPYC).", "Together these used 71 vCPU-minutes."]}}